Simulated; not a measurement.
{"formula": "Cs2Ga6Ge3S14", "space_group": "P-3m1", "property": "spin–orbit splittings at the band edges", "method": {"name": "r²SCAN with spin–orbit coupling", "program": "dft", "known_error": "In our tests on 11 semiconductors with no atom heavier than tellurium, r²SCAN's split-off energies were typically 5% under the measured ones (in Carrier and Wei, arXiv:cond-mat/0403409), while its gaps are usually too narrow, and its spin splittings have had only one test against measurement (Sakano et al., arXiv:1205.3005)."}, "notes": ["The bands, and so the gap, were made self-consistent with spin–orbit coupling, with no atom moved.", "The crystal has an inversion, which with time reversal keeps every level twofold, so no band's spins are split.", "Coordinates of k are in the reciprocal axes of the conventional cell.", "The remaining notes are on the crystal's structure and ground state.", "The gap in r²SCAN+rVV10 is typically 20 to 30% too narrow, by our tests."], "values": {"r²SCAN_gap_without_the_coupling_eV": 1.8, "r²SCAN_gap_with_the_coupling_eV": 1.8, "valence_top_at": "K", "conduction_bottom_at": "near k = (0, 0, 0.25)", "valence_spin_splitting_meV": 0, "valence_spin_splitting_coefficient_α_eV_Å": 0, "conduction_spin_splitting_meV": 0, "conduction_spin_splitting_coefficient_α_eV_Å": 0}, "structure": {"cell": {"a": 7.322, "c": 13.188}, "sites": [["Cs", "2d", "1/3", "2/3", 0.3791], ["Ga", "6i", 0.1619, 0.8381, 0.8047], ["Ge", "1a", 0, 0, 0], ["Ge", "2c", 0, 0, 0.4089], ["S", "2d", "1/3", "2/3", 0.8678], ["S", "6i", 0.1698, 0.8302, 0.1296], ["S", "6i", 0.1696, 0.8304, 0.6323]], "relaxed_in": "r²SCAN+rVV10", "starting_structure": "a guess, made by putting other elements into another crystal's structure, and relaxing or resizing it with learned potentials"}, "ground_state": {"method": "r²SCAN+rVV10", "program": "dft", "energy_above_hull_meV_per_atom": 0, "magnetic_order": "none"}, "notes_on_the_results": {"notes": ["Without the coupling, neither edge is a threefold level that lies clear of the other bands, so no split-off energy is given."]}, "run_times": {"this_property": ["r²SCAN single point (25 atoms, 36 k-points): 23 s on 4 vCPUs (Intel Xeon).", "r²SCAN single point (25 atoms, 75 k-points): 7 s on 16 vCPUs (Intel Xeon).", "r²SCAN single point with band energies, 2 runs (25 atoms, 36 k-points): 13 s (bands at 17 k-points) and 18 s (bands at 26 k-points) on 16 vCPUs.", "r²SCAN+SOC single point with band energies (25 atoms, 36 k-points, with a search for the band edges over many further k-points): 34 s on 16 vCPUs (Intel Xeon).", "Together these used 21 vCPU-minutes."]}}